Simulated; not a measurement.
{"formula": "K2CdZn2S4", "space_group": "C2/m", "property": "refractive index and optical absorption", "method": {"name": "r²SCAN by independent particles, moved to HSE06's gap, without excitons, local fields, phonons or spin–orbit coupling", "program": "dft", "known_error": "In our tests on 54 crystals with direct gaps over 1.2 eV, it missed the refractive index measured below the gap by 3% on average, while Abbe numbers were about a quarter too high, and absorption near the edge was often only half the measured."}, "notes": ["The onsets share the error of HSE06's gap. In our tests on 150 semiconductors to which it gave 1 to 4 eV, HSE06 missed the measured gap by 0.3 eV on average, and was up to about 1 eV too narrow in ionic ones.", "The remaining notes are on the crystal's structure and ground state.", "The gap in r²SCAN is typically 20 to 30% too narrow, by our tests."], "values": {"refractive_index_at_long_wavelengths": 2.16, "electronic_permittivity": 4.67, "refractive_index_at_589_nm": 2.25, "refractive_index_at_589_nm_by_polarisation": {"nearly perpendicular to the ab plane": 2.2, "at 5° from a": 2.27, "along b": 2.29}, "birefringence_at_long_wavelengths": 0.072, "birefringence_at_589_nm": 0.086, "abbe_number": 17, "onset_of_direct_absorption_at_1_per_μm_eV": 3.57, "onset_above_band_gap_eV": 0.65, "onset_of_direct_absorption_at_10_per_μm_eV": 4.26, "direct_absorption_at_589_nm_per_μm": 0, "efficiency_of_an_ideal_solar_cell_0.5_μm_thick_by_direct_absorption_percent": 0.9}, "structure": {"cell": {"a": 15.468, "b": 3.86, "c": 7.374, "beta": 109.19}, "sites": [["K", "4i", 0.1236, 0, 0.5332], ["Cd", "2a", 0, 0, 0], ["Zn", "4i", 0.3271, 0, 0.0131], ["S", "4i", 0.2144, 0, 0.1833], ["S", "4i", 0.474, 0, 0.2238]], "relaxed_in": "r²SCAN", "starting_structure": "a calculated one from the Alexandria database"}, "ground_state": {"method": "r²SCAN", "program": "dft", "energy_above_hull_meV_per_atom": 9, "magnetic_order": "none"}, "notes_on_the_results": {"notes": ["Every transition is moved up by 0.45 eV, which makes the least direct gap 2.92 eV, as in HSE06. That is also its band gap.", "The transition across r²SCAN's least direct gap, at Γ, is forbidden or nearly so: its Kane energy 2|p|²/m is under 0.01 eV. The first transition at that point whose mean Kane energy is 1 eV or more lies 0.64 eV higher.", "Direct absorption that is under 1 per μm, but can still matter in a thick piece, begins at the least direct gap of 2.92 eV.", "Some polarisation reaches 1 per μm at 3.54 eV, and at 3.68 eV all of them do, a spread of 0.14 eV. The first polarisation lies along b and the last at 48° from a, 90° apart.", "Up to 10 eV, the mean ε₂, smoothed by 0.1 eV, has a peak of 8.5 at 6.2 eV.", "Sunlight (AM1.5G) offers 2.3 mA/cm² above the band gap of 2.92 eV, of which a film 500 nm thick on a mirror, with no reflection at its front, absorbs 0.4. With only the radiative loss of a perfect absorber with that gap, a film's efficiency would be 0.9%."]}, "run_times": {"this_property": ["HSE06 single point with band energies (9 atoms, 48 k-points, bands at 2 k-points): 22 s on 16 vCPUs (Intel Xeon).", "r²SCAN single point with independent-particle optics (9 atoms, 80 k-points, 83 bands, k·p interpolation between the k-points): 70 s on 4 vCPUs (Intel Xeon).", "r²SCAN single point with independent-particle optics (9 atoms, 80 k-points, 1 k-point for the optics, 16 empty bands): 24 s on 4 vCPUs (Intel Xeon).", "Together these used 12 vCPU-minutes."]}}